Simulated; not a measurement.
{"formula": "AgZr2TeO8", "space_group": "C2/m", "property": "effective masses", "method": {"name": "r²SCAN without spin–orbit coupling or phonons, as the bare bands' conductivity masses, averaged over each edge's carriers at 300 K", "program": "The DFT code and BoltzTraP2 26.3.1", "known_error": "We have no test on magnets, whose masses depend strongly on the functional."}, "notes": ["A carrier's mass is the harmonic mean over directions.", "The distance to the next band is the least at one k-point, among the states within 0.1 eV of the edge.", "The masses are averaged over magnetic domains.", "The moments are held in their order, which a real crystal may have lost at 300 K. Another order, even of nearly the same energy, can halve or double a heavy mass.", "The remaining notes are on the crystal's structure and ground state.", "r²SCAN can choose the wrong magnetic order, or give one to a crystal that really has none."], "caution": "Some of these results are doubtful; see the notes after them.", "values": {"electron_mass_mₑ": 2.9, "electron_masses_by_direction_mₑ": {"at 19° from the normal to the ab plane": 1.9, "along b": 2.6, "at 19° from a": 7.8}, "electron_density_of_states_mass_mₑ": 6.1, "effective_density_of_conduction_states_at_300_K_per_cm3": 3.8e+20, "distance_to_the_next_conduction_band_of_its_spin_eV": 1.44, "hole_mass_mₑ": 1.5, "hole_masses_by_direction_mₑ": {"at 11° from the normal to the ab plane": 0.89, "at 11° from a": 2.2, "along b": 2.6}, "hole_density_of_states_mass_mₑ": 3.6, "effective_density_of_valence_states_at_300_K_per_cm3": 1.7e+20, "distance_to_the_next_valence_band_of_its_spin_eV": 0.08}, "structure": {"cell": {"a": 6.75, "b": 6.682, "c": 6.663, "beta": 91.51}, "sites": [["Ag", "2a", 0, 0, 0], ["Zr", "4i", 0.4961, 0, 0.2448], ["Te", "2c", 0, 0, 0.5], ["O", "4g", 0, 0.3131, 0], ["O", "4h", 0, 0.2904, 0.5], ["O", "4i", 0.1881, 0, 0.2861], ["O", "4i", 0.2029, 0, 0.7029]], "relaxed_in": "r²SCAN", "starting_structure": "a calculated one from the Alexandria database"}, "ground_state": {"method": "r²SCAN", "program": "dft", "energy_above_hull_meV_per_atom": 38, "magnetic_order": "antiferromagnetic"}, "notes_on_the_results": {"notes": ["The gap of these bands, 0.71 eV, is well under HSE06's, 2.09, so their edges may be other states than the real ones, or have other shapes.", "The magnetic cell is twice as large as the crystal's primitive cell. That folds the bands, so the next band can be the same one, brought from another wavevector.", "The remaining notes are on the crystal's structure and ground state.", "Without a U, the gap in r²SCAN of a compound with moments on an open d shell can be several times too narrow."]}, "run_times": {"this_property": ["r²SCAN single point with band energies, 6 runs (24 atoms, 128 k-points, spin-polarised): from 18 s (bands at 2 k-points) to 63 s (bands at 320 k-points) on 16 vCPUs (AMD EPYC), summing to 5.0 min.", "BoltzTraP2, band interpolation and Boltzmann transport (24 atoms, 6 bands, 600 irreducible k-points): 8 s on 4 vCPUs (Intel Xeon).", "Together these used 80 vCPU-minutes."]}}